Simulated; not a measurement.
{"formula": "C16H2Br2F10N4", "space_group": "P-1", "property": "band gap", "method": {"name": "HSE06, without phonons or spin–orbit coupling, but for the values that name the coupling", "program": "dft", "known_error": ""}, "notes": ["Coordinates of k are in the reciprocal axes of the conventional cell."], "structure": {"cell": {"a": 4.827, "b": 8.523, "c": 10.096, "alpha": 90.64, "beta": 93.46, "gamma": 103.4}, "sites": [["C", "2i", 0.0198, 0.1966, 0.3119], ["C", "2i", 0.0793, 0.9731, 0.4527], ["C", "2i", 0.1329, 0.0576, 0.334], ["C", "2i", 0.138, 0.7528, 0.596], ["C", "2i", 0.1907, 0.8354, 0.4727], ["C", "2i", 0.3245, 0.6953, 0.0628], ["C", "2i", 0.374, 0.8747, 0.2716], ["C", "2i", 0.4702, 0.1872, 0.8372], ["H", "2i", 0.0603, 0.2584, 0.2196], ["N", "2i", 0.2844, 0.0068, 0.2424], ["N", "2i", 0.3398, 0.7859, 0.3797], ["Br", "2i", 0.293, 0.5741, 0.6291], ["F", "2i", 0.123, 0.7645, 0.0109], ["F", "2i", 0.1977, 0.562, 0.1243], ["F", "2i", 0.2814, 0.2688, 0.7842], ["F", "2i", 0.3253, 0.0646, 0.9063], ["F", "2i", 0.4679, 0.6539, 0.9648]], "relaxed_in": "r²SCAN+rVV10", "starting_structure": "a measured one from the Crystallography Open Database"}, "values": {"band_gap_eV": 2.75, "gap_type": "indirect, but nearly direct", "valence_top_at": "zone-boundary point k = (0.5, −0.5, 0)", "conduction_bottom_at": "zone-boundary point k = (0.5, 0, 0)", "least_direct_gap_eV": 2.78, "least_direct_gap_at": "zone-boundary point k = (0.5, −0.5, 0)", "band_gap_with_spin_orbit_eV": 2.74}, "ground_state": {"method": "r²SCAN+rVV10", "program": "dft", "energy_above_hull_meV_per_atom": 194, "band_gap_eV": 2.1, "magnetic_order": "none"}, "notes_on_the_results": {"notes": ["The gap with spin–orbit coupling is HSE06's, less the 0.01 eV that the coupling takes from the gap in r²SCAN on this structure."]}, "run_times": {"this_property": ["HSE06 single point with band energies (34 atoms, 30 k-points, bands at 9 k-points): 36 s on 32 vCPUs (Intel Xeon).", "r²SCAN single point, 2 runs (34 atoms): 5 s (30 k-points) and 31 s (108 k-points) on 16 vCPUs (Intel Xeon).", "r²SCAN single point with band energies, 3 runs (34 atoms, 30 k-points): from 12 s (bands at 98 k-points) to 19 s (bands at 45 k-points) on 16 vCPUs, summing to 46 s.", "r²SCAN+SOC single point with band energies (34 atoms, 30 k-points, with a search for the band edges over many further k-points): 39 s on 16 vCPUs (Intel Xeon).", "Together these used 51 vCPU-minutes.", "Of these, the runs added for a study of the band edges with spin–orbit coupling (methods run: r²SCAN, r²SCAN+SOC) used 32 vCPU-minutes.", "A calculation may also rest on runs that weren't added for it."]}}